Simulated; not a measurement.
{"formula": "Li2Ba3PaO6", "space_group": "P-3m1", "property": "Bader charges", "method": {"name": "r²SCAN, with Bader's analysis of the density", "program": "our DFT code", "known_error": "In our tests on over 100 crystals, our DFT code's and VASP's mean charges of an element differed by 0.01 e in the median, and by about 0.3 e at most, in perchlorates, where our DFT code's match a calculation with all the electrons."}, "notes": ["A Bader charge is not an oxidation state: in a salt it's usually smaller, and in an alloy it also counts how the atoms share the space.", "Our own script averages the atoms' charges, and gives any maximum of the density on a bond between two like atoms of a non-metal or metalloid to those atoms.", "Electrons between the atoms, as in an electride, count as an atom's unless the density has a maximum there.", "The values leave out spin–orbit coupling.", "The remaining notes are on the crystal's structure and ground state.", "Few compounds of Pa have been made, so a missing competing phase is likelier than usual."], "structure": {"cell": {"a": 6.054, "c": 7.128}, "sites": [["Li", "2d", "1/3", "2/3", 0.2245], ["Ba", "1a", 0, 0, 0], ["Ba", "2d", "1/3", "2/3", 0.639], ["Pa", "1b", 0, 0, 0.5], ["O", "6i", 0.1664, 0.8336, 0.3184]], "relaxed_in": "r²SCAN", "starting_structure": "a calculated one from the Alexandria database"}, "values": {"mean_charges_e": {"Li": 0.87, "Ba": 1.38, "Pa": 2.8, "O": -1.44}, "mean_basin_volumes_Å3": {"Li": 3.8, "Ba": 32.4, "Pa": 14.8, "O": 17.8}}, "ground_state": {"method": "r²SCAN", "program": "our DFT code", "energy_above_hull_meV_per_atom": 52, "magnetic_order": "none"}, "notes_on_the_results": {"notes": ["The remaining notes are on the crystal's structure and ground state.", "The ground state's Fermi level lies about 0.8 eV above a gap of about 1.8 eV, with 1 electron between them for every 12 atoms. r²SCAN puts the filled 5f levels of protactinium too high and the empty ones too low, which can close a gap. Such salts are usually insulators, so the real crystal may well have a gap."]}, "run_times": {"this_property": ["Our DFT code, r²SCAN single point with Bader charges (12 atoms, 448 k-points): 39 s on 4 vCPUs (Intel Xeon)."]}}